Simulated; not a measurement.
{"formula": "SrSe", "space_group": "Fm-3m", "property": "the elastic constants, and the bulk, shear and Young's moduli", "method": {"name": "small strains, starting from the crystal as relaxed in optB86b-vdW", "program": "VASP 6.6.1", "run_in": "optB86b-vdW", "as_run": ["VASP strained the relaxed crystal, in optB86b-vdW."], "in_general": "The cell is strained slightly along each independent direction, its atoms are relaxed, and the elastic constants are read from the stresses, in the ground state's own method and magnetic order. The moduli are Hill's means for a dense polycrystal at 0 K. They say how a perfect crystal gives at first, and nothing of when it yields or breaks. Our DFT code, VASP or ABINIT gives the forces and stresses, and our own scripts fit the constants to them. Outside our DFT code they also relax the atoms, and they correct VASP's stress for its cutoff."}, "notes": ["VASP strained the relaxed crystal, in optB86b-vdW."], "structure": {"cell": {"a": 6.239}, "sites": [["Sr", "4a", 0, 0, 0], ["Se", "4b", 0.5, 0.5, 0.5]], "relaxed_in": "optB86b-vdW", "starting_structure": "a measured one from the Crystallography Open Database"}, "values": {"bulk_modulus_in_GPa": 45, "shear_modulus_in_GPa": 29, "Young's_modulus_in_GPa": 72}, "notes_on_the_results": {"notes": ["Elastic constants in GPa (atoms relaxed under strains of about 1%): C₁₁ = 107, C₁₂ = 13.7, C₄₄ = 21.2.", "A polycrystal, by Hill's mean: bulk modulus 44.8 GPa, shear modulus 29.3 GPa, Young's modulus 72.1 GPa, Poisson's ratio 0.23."]}, "run_times": {"this_calculation": ["The learned potential PET-OMat, finite-difference Hessian to precondition DFT's relaxation, 2 runs (2 atoms): 1 s each on 4 vCPUs (AMD EPYC).", "VASP, optB86b-vdW relaxation in a fixed cell for the elastic constants, 2 runs (2 atoms, 7×7×7 k-mesh, 1 step): 18 to 23 s each on 16 vCPUs (Intel Xeon).", "Together these used 11 vCPU-minutes."]}}